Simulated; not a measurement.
{"film": "amorphous In–Ga–Zn oxide (In:Ga:Zn = 2:3:1)", "defect": "one added H", "method": "Plane-wave PAW DFT in VASP 6.6.1, with the potentials In_d, Ga_d_GW, Zn, O and H, at 450 eV, in a periodic amorphous cell of about 72 metal atoms, made self-consistent at the one k-point (¼, ¼, ¼). Each run begins with a rough one in PBEsol, which in a charged cell gives a BRMIX warning, as it starts from neutral atoms. Every run is a single point at a structure that r²SCAN relaxed in our DFT code, in a cell that a learned potential had quenched. A defect's structure is a minimum from a search about one site. It needn't be the lowest there, nor its charge the stable one. The cell has one defect for about 100 O, and a uniform background cancels any charge. Its O are matched to the perfect film's by the least movement, which also names any vacant site, and a distance from the defect is from the nearest of that site and its H. r²SCAN and LAK are meta-GGAs, and HSE06 is a screened hybrid. A shift is a core electron's binding energy, as XPS sees it, less its element's mean in the perfect cell. An initial-state shift has no hole, and is that of the depth of r²SCAN's 1s level, for the metals too. A shift with the hole comes from the cost in total energy of taking an electron from one atom's O 1s, In 3d, Ga 2p or Zn 2p shell and out of the cell, while the valence electrons relax, without spin, and the atoms and the other core electrons are held. That cost less the 1s level's depth is set against its mean over eight O, or two atoms of that metal, drawn at random from the perfect cell, and the difference is added to the initial-state shift. A defect's cell is aligned with the perfect one on the levels of the half of the atoms that lie furthest from the defect. The atoms described are any hydroxyl's O, the nearest metal to any H on metal and, where electrons are trapped, the nearby metal or pair of metals whose spheres gain most s electrons in r²SCAN. Beside an H, those must also match the metals that hold the electrons in our DFT code. If that leaves no O or no metal, the most changed one is added, which is that within 4 Å whose 1s level the defect moves most, up or down. In, Ga and Zn count as bonded to O within 2.65, 2.35 and 2.5 Å, and to H within 2.45, 2.2 and 2.25, and H to O within 1.3. Sites with no such form, which can be most of them, give no value. Two sites that lead to one form count once, and a quantity is over those that have it in all its methods.", "film's_making": "The film is modelled by 8 cubic, periodic and stoichiometric cells of 174 atoms, with no surface and no hydrogen of their own. A learned potential cooled each from a melt, at 10 K/ps from 1,900 to 700 K, at no pressure. r²SCAN relaxed the cells to zero pressure, though a cube keeps a shear stress of about 1 GPa, and aged them: it put a vacancy (neutral, and +2) or a proton at each O, or a hydride beside each metal atom, relaxed, undid that and relaxed again, and kept any form that was over 0.04 eV lower with no O–O or metal–metal bond. A wider search can still find lower ones. A sputtered or ALD film isn't made so, and its structure may differ.", "known_errors": "An initial-state shift can have the wrong sign beside a defect: in our first 450 or so defects, r²SCAN's hole added 0.4 to 1.0 eV at a hydroxyl, and took 0.3 to 1.0 eV from a metal with trapped electrons, 0.2 ± 0.1 from a hydride's metal and 0.1 ± 0.2 from an O beside a vacancy. Beside a charged defect that was alone, with no free carriers, the shifts would be roughly 0.2 eV higher for each positive charge and lower for each negative one, which can be 100% of them, and that isn't added. The few drawn atoms leave the zero of the shifts with a hole unsure by about 0.04 eV, or 8% of a shift of 0.5 eV. In five defects' cells, a cutoff of 600 eV or four k-points moved r²SCAN's shifts by at most 0.01 eV, or 2% of their mean size. Between gases, such shifts were within about 5% of those of PySCF with all electrons, though each metal had only two or three gases. No larger cell was tried, and no second code has repeated a film.", "lab_check": "Against hydroxyls' measured O 1s shifts in eight crystalline hydroxides and oxyhydroxides, r²SCAN's were 14% (0.16 eV) off on average, mostly too small, which passes our bar of 25%. LAK's and HSE06's were 12% off. In amorphous InGaZnO₄, ZnGa₂O₄ and ZnAl₂O₄, seven separations of O 1s from a metal's line, less the same in that metal's own oxide, were 92% (0.23 eV) off in r²SCAN, which misses that bar, though the sources themselves scatter by 0.1 to 0.3 eV. The shifts of metal–metal bonds in GaSe and InSe had the right sign and were 33% too small, but are too few for a test. No shift at a vacancy or a hydride was checked.", "summary_of": "XPS shifts", "density_g/cm³": 5.81, "cells": 8, "the Ga 2p shift of a metal with a share of the trapped electrons at charge −1 (with two electrons trapped on metals), with the hole, in eV": {"values": 20, "how_many_of_those_are_of_a_form_that": {"is shallow in r²SCAN, and may ionise in a larger cell": 4, "lies over another that a wider search found at its site": 5, "is of a sort that in HSE06 is almost never as stable as charge +1, except in Ga-rich films with no In": 20, "leaves a lasting rearrangement of the film": 11, "relaxes to another structure in HSE06": 2}, "mean": {"r²SCAN": -0.53, "LAK": -0.58, "HSE06": -0.57}, "standard_deviation": {"r²SCAN": 0.26, "LAK": 0.28, "HSE06": 0.27}, "least": {"r²SCAN": -0.96, "LAK": -1.03, "HSE06": -1.0}, "most": {"r²SCAN": 0.11, "LAK": 0.13, "HSE06": 0.13}}, "the Ga 2p shift of the most changed metal within 4 Å at charge +1, with the hole, in eV": {"values": 20, "how_many_of_those_are_of_a_form_that": {"lies over another that a wider search found at its site": 3, "leaves a lasting rearrangement of the film": 5}, "mean": {"r²SCAN": 0.24, "LAK": 0.23, "HSE06": 0.24}, "standard_deviation": {"r²SCAN": 0.24, "LAK": 0.24, "HSE06": 0.24}, "least": {"r²SCAN": -0.2, "LAK": -0.18, "HSE06": -0.22}, "most": {"r²SCAN": 0.66, "LAK": 0.66, "HSE06": 0.67}, "mean_by_the_atom's_neighbours,_or_for_a_hydroxyl's_H_by_its_O's": {"4 O (16 values)": {"r²SCAN": 0.28, "LAK": 0.27, "HSE06": 0.29}, "5 O (3 values)": {"r²SCAN": -0.04, "LAK": -0.02, "HSE06": -0.04}}}, "the Ga 2p shift of the nearest metal to an H on metal at charge −1, with the hole, in eV": {"values": 15, "how_many_of_those_are_of_a_form_that": {"leaves a lasting rearrangement of the film": 8, "is of a sort that usually isn't the lowest at this charge": 15}, "mean": {"r²SCAN": -0.2, "LAK": -0.21, "HSE06": -0.22}, "standard_deviation": {"r²SCAN": 0.26, "LAK": 0.26, "HSE06": 0.28}, "least": {"r²SCAN": -0.85, "LAK": -0.82, "HSE06": -0.9}, "most": {"r²SCAN": 0.08, "LAK": 0.1, "HSE06": 0.12}, "mean_by_the_atom's_neighbours,_or_for_a_hydroxyl's_H_by_its_O's": {"3 O and 1 H (7 values)": {"r²SCAN": -0.17, "LAK": -0.19, "HSE06": -0.19}, "4 O and 1 H (6 values)": {"r²SCAN": -0.12, "LAK": -0.12, "HSE06": -0.13}}}, "the In 3d shift of a metal with a share of the trapped electrons at charge −1 (with two electrons trapped on metals), with the hole, in eV": {"values": 33, "how_many_of_those_are_of_a_form_that": {"is shallow in r²SCAN, and may ionise in a larger cell": 15, "lies over another that a wider search found at its site": 6, "is of a sort that in HSE06 is almost never as stable as charge +1, except in Ga-rich films with no In": 33, "leaves a lasting rearrangement of the film": 12, "relaxes to another structure in HSE06": 2}, "mean": {"r²SCAN": -0.5, "LAK": -0.51, "HSE06": -0.57}, "standard_deviation": {"r²SCAN": 0.32, "LAK": 0.33, "HSE06": 0.37}, "least": {"r²SCAN": -1.33, "LAK": -1.37, "HSE06": -1.6}, "most": {"r²SCAN": -0.01, "LAK": -0.01, "HSE06": -0.04}, "mean_by_the_atom's_neighbours,_or_for_a_hydroxyl's_H_by_its_O's": {"3 O (7 values)": {"r²SCAN": -0.41, "LAK": -0.41, "HSE06": -0.44}, "4 O (22 values)": {"r²SCAN": -0.53, "LAK": -0.54, "HSE06": -0.61}, "5 O (4 values)": {"r²SCAN": -0.46, "LAK": -0.48, "HSE06": -0.55}}}, "the In 3d shift of the most changed metal within 4 Å at charge +1, with the hole, in eV": {"values": 12, "how_many_of_those_are_of_a_form_that": {"leaves a lasting rearrangement of the film": 3, "relaxes to another structure in HSE06": 1, "lies over another that a wider search found at its site": 1}, "mean": {"LAK": 0.16, "HSE06": 0.17}, "standard_deviation": {"r²SCAN": 0.2, "LAK": 0.21, "HSE06": 0.21}, "least": {"r²SCAN": -0.21, "LAK": -0.21, "HSE06": -0.2}, "most": {"r²SCAN": 0.65, "LAK": 0.7, "HSE06": 0.71}, "mean_by_the_atom's_neighbours,_or_for_a_hydroxyl's_H_by_its_O's": {"5 O (3 values)": {"r²SCAN": 0.33, "LAK": 0.34, "HSE06": 0.36}, "6 O (8 values)": {"r²SCAN": 0.1, "LAK": 0.1, "HSE06": 0.11}}}, "the In 3d shift of the nearest metal to an H on metal at charge −1, with the hole, in eV": {"values": 11, "how_many_of_those_are_of_a_form_that": {"is of a sort that usually isn't the lowest at this charge": 11, "leaves a lasting rearrangement of the film": 5, "relaxes to another structure in HSE06": 2, "lies over another that a wider search found at its site": 1}, "mean": {"r²SCAN": -0.08, "LAK": -0.09, "HSE06": -0.08}, "standard_deviation": {"r²SCAN": 0.34, "LAK": 0.37, "HSE06": 0.35}, "least": {"r²SCAN": -0.54, "LAK": -0.59, "HSE06": -0.56}, "most": {"r²SCAN": 0.59, "LAK": 0.66, "HSE06": 0.62}, "mean_by_the_atom's_neighbours,_or_for_a_hydroxyl's_H_by_its_O's": {"4 O and 1 H (5 values)": {"r²SCAN": 0.0, "LAK": -0.02, "HSE06": 0.0}, "5 O and 1 H (6 values)": {"LAK": -0.14, "HSE06": -0.16}}}, "the O 1s shift of a hydroxyl's O at charge +1, with the hole, in eV": {"values": 34, "how_many_of_those_are_of_a_form_that": {"leaves a lasting rearrangement of the film": 9, "lies over another that a wider search found at its site": 4, "relaxes to another structure in HSE06": 1}, "mean": {"r²SCAN": 1.38, "LAK": 1.51, "HSE06": 1.39}, "standard_deviation": {"r²SCAN": 0.36, "LAK": 0.35, "HSE06": 0.36}, "least": {"r²SCAN": 0.88, "LAK": 1.0, "HSE06": 0.89}, "most": {"r²SCAN": 2.17, "LAK": 2.27, "HSE06": 2.18}, "mean_by_the_atom's_neighbours,_or_for_a_hydroxyl's_H_by_its_O's": {"Ga2 (4 values)": {"r²SCAN": 1.65, "LAK": 1.76, "HSE06": 1.66}, "In2Zn (3 values)": {"r²SCAN": 1.22, "LAK": 1.33, "HSE06": 1.24}, "In3 (6 values)": {"r²SCAN": 1.32, "LAK": 1.48, "HSE06": 1.34}, "InGa (9 values)": {"r²SCAN": 1.35, "LAK": 1.49, "HSE06": 1.36}, "InGa2 (3 values)": {"r²SCAN": 1.56, "LAK": 1.66, "HSE06": 1.57}, "InGaZn (4 values)": {"r²SCAN": 1.29, "LAK": 1.4, "HSE06": 1.3}}}, "the O 1s shift of a hydroxyl's O at charge −1 (with two electrons trapped on metals), with the hole, in eV": {"values": 34, "how_many_of_those_are_of_a_form_that": {"is shallow in r²SCAN, and may ionise in a larger cell": 14, "lies over another that a wider search found at its site": 7, "is of a sort that in HSE06 is almost never as stable as charge +1, except in Ga-rich films with no In": 34, "leaves a lasting rearrangement of the film": 14, "relaxes to another structure in HSE06": 2}, "mean": {"r²SCAN": 0.91, "LAK": 1.01, "HSE06": 0.89}, "standard_deviation": {"r²SCAN": 0.49, "LAK": 0.5, "HSE06": 0.5}, "least": {"r²SCAN": -0.06, "LAK": 0.03, "HSE06": -0.08}, "most": {"r²SCAN": 2.27, "LAK": 2.38, "HSE06": 2.32}, "mean_by_the_atom's_neighbours,_or_for_a_hydroxyl's_H_by_its_O's": {"Ga2 (3 values)": {"r²SCAN": 1.25, "LAK": 1.35, "HSE06": 1.24}, "In2Ga (6 values)": {"r²SCAN": 1.42, "LAK": 1.54, "HSE06": 1.41}, "In2Zn (4 values)": {"r²SCAN": 0.65, "LAK": 0.74, "HSE06": 0.63}, "In3 (3 values)": {"r²SCAN": 0.84, "LAK": 0.97, "HSE06": 0.85}, "InGa (7 values)": {"r²SCAN": 0.64, "LAK": 0.75, "HSE06": 0.64}, "InZn (3 values)": {"r²SCAN": 0.63, "LAK": 0.72, "HSE06": 0.59}}}, "the O 1s shift of the most changed O within 4 Å at charge −1, with the hole, in eV": {"values": 32, "how_many_of_those_are_of_a_form_that": {"is of a sort that usually isn't the lowest at this charge": 32, "leaves a lasting rearrangement of the film": 15, "relaxes to another structure in HSE06": 2, "lies over another that a wider search found at its site": 1}, "mean": {"r²SCAN": -0.33, "LAK": -0.33, "HSE06": -0.34}, "standard_deviation": {"r²SCAN": 0.41, "LAK": 0.42, "HSE06": 0.42}, "least": {"r²SCAN": -1.21, "LAK": -1.26, "HSE06": -1.24}, "most": {"r²SCAN": 0.55, "LAK": 0.56, "HSE06": 0.58}, "mean_by_the_atom's_neighbours,_or_for_a_hydroxyl's_H_by_its_O's": {"In2Ga (4 values)": {"r²SCAN": -0.44, "LAK": -0.44, "HSE06": -0.44}, "In3Ga (3 values)": {"r²SCAN": -0.31, "LAK": -0.29, "HSE06": -0.32}, "InGa2 (11 values)": {"r²SCAN": -0.3, "LAK": -0.29, "HSE06": -0.3}, "InGaZn (3 values)": {"r²SCAN": -0.62, "LAK": -0.63, "HSE06": -0.64}}}, "the Zn 2p shift of a metal with a share of the trapped electrons at charge −1 (with two electrons trapped on metals), with the hole, in eV": {"values": 4, "how_many_of_those_are_of_a_form_that": {"is shallow in r²SCAN, and may ionise in a larger cell": 2, "is of a sort that in HSE06 is almost never as stable as charge +1, except in Ga-rich films with no In": 4, "leaves a lasting rearrangement of the film": 2, "lies over another that a wider search found at its site": 1}, "mean": {"r²SCAN": -0.37, "LAK": -0.46, "HSE06": -0.46}, "standard_deviation": {"r²SCAN": 0.4, "LAK": 0.42, "HSE06": 0.44}, "least": {"r²SCAN": -0.64, "LAK": -0.75}, "most": {"r²SCAN": 0.21, "LAK": 0.14, "HSE06": 0.18}}, "the Zn 2p shift of the nearest metal to an H on metal at charge −1, with the hole, in eV": {"values": 6, "how_many_of_those_are_of_a_form_that": {"is of a sort that usually isn't the lowest at this charge": 6, "leaves a lasting rearrangement of the film": 2}, "mean": {"r²SCAN": 0.01, "LAK": -0.03, "HSE06": -0.02}, "standard_deviation": {"r²SCAN": 0.38, "LAK": 0.4, "HSE06": 0.39}, "least": {"r²SCAN": -0.31, "LAK": -0.4, "HSE06": -0.35}, "most": {"r²SCAN": 0.7, "LAK": 0.65, "HSE06": 0.7}, "mean_by_the_atom's_neighbours,_or_for_a_hydroxyl's_H_by_its_O's": {"3 O and 1 H (3 values)": {"r²SCAN": 0.27, "LAK": 0.24, "HSE06": 0.24}, "4 O and 1 H (3 values)": {"LAK": -0.3, "HSE06": -0.29}}}, "the change from the perfect film in the mean initial-state shift of the O other than a hydroxyl's within 4 Å of the defect at charge +1, in eV": {"values": 34, "how_many_of_those_are_of_a_form_that": {"leaves a lasting rearrangement of the film": 9, "lies over another that a wider search found at its site": 4, "relaxes to another structure in HSE06": 1}, "mean": {"r²SCAN": 0.1}, "standard_deviation": {"r²SCAN": 0.07}}, "the change from the perfect film in the mean initial-state shift of the O other than a hydroxyl's within 4 Å of the defect at charge −1 (with two electrons trapped on metals), in eV": {"values": 34, "how_many_of_those_are_of_a_form_that": {"is shallow in r²SCAN, and may ionise in a larger cell": 14, "lies over another that a wider search found at its site": 7, "is of a sort that in HSE06 is almost never as stable as charge +1, except in Ga-rich films with no In": 34, "leaves a lasting rearrangement of the film": 14, "relaxes to another structure in HSE06": 2}, "mean": {"r²SCAN": -0.07}, "standard_deviation": {"r²SCAN": 0.1}, "least": {"r²SCAN": -0.34}}, "the change from the perfect film in the mean initial-state shift of the O within 4 Å of the defect at charge −1, in eV": {"values": 32, "how_many_of_those_are_of_a_form_that": {"is of a sort that usually isn't the lowest at this charge": 32, "leaves a lasting rearrangement of the film": 15, "relaxes to another structure in HSE06": 2, "lies over another that a wider search found at its site": 1}, "mean": {"r²SCAN": -0.09}, "standard_deviation": {"r²SCAN": 0.1}, "most": {"r²SCAN": 0.21}}, "the change from the perfect film in the number of the cell's O other than a hydroxyl's with an initial-state shift of over +0.8 eV at charge +1": {"values": 34, "how_many_of_those_are_of_a_form_that": {"leaves a lasting rearrangement of the film": 9, "lies over another that a wider search found at its site": 4, "relaxes to another structure in HSE06": 1}, "mean": {"r²SCAN": 0.44}, "standard_deviation": {"r²SCAN": 1.33}, "least": {"r²SCAN": -2.0}, "most": {"r²SCAN": 4.0}}, "the change from the perfect film in the number of the cell's O other than a hydroxyl's with an initial-state shift of over +0.8 eV at charge −1 (with two electrons trapped on metals)": {"values": 34, "how_many_of_those_are_of_a_form_that": {"is shallow in r²SCAN, and may ionise in a larger cell": 14, "lies over another that a wider search found at its site": 7, "is of a sort that in HSE06 is almost never as stable as charge +1, except in Ga-rich films with no In": 34, "leaves a lasting rearrangement of the film": 14, "relaxes to another structure in HSE06": 2}, "mean": {"r²SCAN": -0.47}, "standard_deviation": {"r²SCAN": 1.13}, "least": {"r²SCAN": -3.0}, "most": {"r²SCAN": 2.0}}, "the change from the perfect film in the number of the cell's O with an initial-state shift of over +0.8 eV at charge −1": {"values": 32, "how_many_of_those_are_of_a_form_that": {"is of a sort that usually isn't the lowest at this charge": 32, "leaves a lasting rearrangement of the film": 15, "relaxes to another structure in HSE06": 2, "lies over another that a wider search found at its site": 1}, "mean": {"r²SCAN": -0.28}, "standard_deviation": {"r²SCAN": 1.17}, "least": {"r²SCAN": -3.0}, "most": {"r²SCAN": 2.0}}}